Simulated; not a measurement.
{"formula": "Cu2HgSnSe4", "space_group": "Pmn2_1", "property": "Seebeck coefficient against doping and temperature", "of": {"carriers": "holes"}, "method": {"name": "Boltzmann equation at a constant relaxation time, on HSE06's bands with spin–orbit coupling, as our own script fitted them to its levels and r²SCAN's", "program": "The DFT code and BoltzTraP2 26.3.1", "known_error": "In our tests on five undoped semimetals at 300 K, it had the wrong sign in two, and missed the measured coefficients by 8 to 79 μV/K, while it gave another, Fe₂VAl, a false gap of about 1 eV. In later tests with the DFT code on ScAs and WSi₂, whose bands overlap by over 1 eV, it had the right signs, and missed their small coefficients by up to 7 μV/K. In our tests on 16 doped crystals with gaps under 1 eV in r²SCAN, it missed 66 measured coefficients by 20 μV/K in the median, and nine in ten by under 70."}, "notes": ["BoltzTraP2 interpolated the bands from 97 k-points that symmetry leaves distinct, and misses further points near the edges by about 5 meV.", "The undoped values hang on the gap, and the coefficient above all on the assumption that electrons and holes have the same relaxation time. At 300 K they hold only for a perfect crystal, since a real one's defects can outnumber so few carriers.", "Each mass is that of one parabolic band with as many holes and the same conductivity or Seebeck coefficient. Those are of the holes alone, and count the undoped crystal's own among them.", "The values without an axis are for grains of all orientations side by side.", "While one sign of carrier conducts, the coefficient depends on how the relaxation time changes with energy, and not on its length. The second set of values has scattering in proportion to the density of states, which in doped crystals missed measurements by more, nearly always falling short, and sometimes had the wrong sign.", "Doping only moves the Fermi level in the static crystal's bands, which is crude at 10²¹ per cm³. Phonon drag and polarons are left out, and whether the crystal can be so doped or so heated isn't calculated.", "The remaining notes are on the crystal's structure and ground state.", "r²SCAN+rVV10 puts Cu's and Ag's filled d levels too high, so such a compound's gap is typically 0.6 to 1.1 eV too narrow, and can close."], "caution": "Some of these results are doubtful; see the notes after them.", "structure": {"cell": {"a": 8.212, "b": 7.027, "c": 6.734}, "sites": [["Cu", "4b", 0.2496, 0.1656, 0], ["Hg", "2a", 0, 0.3434, 0.4963], ["Sn", "2a", 0, 0.6696, 0.0016], ["Se", "2a", 0, 0.3152, 0.1011], ["Se", "2a", 0, 0.7033, 0.6192], ["Se", "4b", 0.2453, 0.8516, 0.1437]], "relaxed_in": "r²SCAN+rVV10", "starting_structure": "a calculated one from the Open Quantum Materials Database"}, "values": {"seebeck_coefficient_microvolt_per_K": null}, "ground_state": {"method": "r²SCAN+rVV10", "program": "dft", "energy_above_hull_meV_per_atom": 12, "magnetic_order": "none"}, "notes_on_the_results": {"notes": ["The fit to HSE06's levels misses by more than our check allows. So the figures are only a guide, and aren't counted as this crystal's values.", "The bands are r²SCAN's, corrected by a fit to HSE06's own levels at 60 k-points. Near the edges the fit misses a point that is left out of it by about 33 meV, on average.", "The bands have a gap of 0.31 eV, against next to no gap or overlap in r²SCAN with spin–orbit coupling. HSE06 was made self-consistent on a thin k-mesh, which can widen a narrow gap by about 0.05 eV.", "Within 0.3 eV of their top, the valence bands have maxima at Γ (one valley), at a point near k = (0.02, 0.02, 0.03) (one valley, in one spin–orbit branch, 0.10 eV lower), at a point near k = (0, 0, 0.05) (2 valleys, in one spin–orbit branch, 0.10 eV lower) and at Γ (one valley, 0.22 eV lower). Here k is in the reciprocal axes of the conventional cell. Near the valence band's top the fit misses one of HSE06's own levels by 92 meV, so a valley there may be only the fit's, and the holes' masses and coefficients may be well off. Valleys with a barrier of under 15 meV between them count as one. Where the coupling parts the spins, a valley that is named for a point may lie beside it.", "If the real crystal has a gap, even HSE06 may leave it too narrow or closed, since the structure was relaxed without one, which can move the bonds that set it.", "The undoped crystal's own electrons and holes change the coefficient by 10 μV/K or more up to 10¹⁹ per cm³ at 600 K and up to 10¹⁹ at 900 K, and the second set's often at heavier doping and lower temperature too. Those values, of which some even have their sign reversed, hang on the gap, and on giving electrons and holes the same relaxation time.", "The highest power factor is sought among the dopings of 10¹⁷ to 10²¹ per cm³ that give the coefficient the carriers' own sign, and leave the Fermi level within 0.5 eV of the gap. At 300 K its coefficient is under 100 μV/K in size, so the carriers' own conduction of heat would leave a poor thermoelectric.", "The remaining notes are on the crystal's structure and ground state.", "Another structure of this formula, a measured one (COD 1531986) in space group I-42m, lies 6 meV per atom below the crystal."]}, "run_times": {"this_property": ["r²SCAN single point (16 atoms, 36 k-points): 21 s on 4 vCPUs (Intel Xeon).", "r²SCAN single point (16 atoms, 240 k-points): 37 s on 16 vCPUs (Intel Xeon).", "r²SCAN single point with band energies, 2 runs (16 atoms, 120 k-points): 56 s (bands at 138 k-points) and 1.9 min (bands at 360 k-points) on 16 vCPUs (Intel Xeon).", "r²SCAN single point with band energies, 2 runs (16 atoms, 120 k-points): 59 s (bands at 4 k-points) and 64 s (bands at 7 k-points) on 4 vCPUs (Intel Xeon).", "r²SCAN+SOC single point with band energies, 7 runs (16 atoms, 150 k-points): from 87 s (bands at 6 k-points) to 3.0 min (bands at 35 k-points) on 16 vCPUs (Intel Xeon), summing to 15 min.", "Gaussian-process model of a hybrid's correction to the bands, 5 runs: 1 to 3 s each on 4 vCPUs (Intel Xeon), summing to 11 s.", "HSE06+SOC single point with band energies, 9 runs (16 atoms, 12 k-points, bands at 6 k-points, light settings): 2.0 to 6.4 min each on 32 vCPUs, summing to 33 min.", "BoltzTraP2, band interpolation and Boltzmann transport (16 atoms, 18 bands, 97 irreducible k-points): 7 s on 4 vCPUs (Intel Xeon).", "BoltzTraP2, band interpolation and search for valleys (16 atoms, 18 bands, 97 irreducible k-points): 5 s on 4 vCPUs (Intel Xeon).", "Together these used 23 vCPU-hours."]}}